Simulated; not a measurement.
{"formula": "La", "space_group": "P6_3/mmc", "property": "dilute substitutional solute", "of": {"solute": "Ni"}, "method": {"name": "r²SCAN supercell, relaxed in a fixed cell and corrected for its strain", "program": "dft", "known_error": "In pure non-magnetic metals, plain r²SCAN missed 22 measured heats of solution by 0.13 eV on average and up to 0.5, 32 changes of volume by 0.6 Å³ and up to 3.8, with transition metals' the worst, and 18 bindings with a vacancy by 0.07 eV and up to 0.2, and all three heats at saturation were 0.3 to 0.7 eV too high."}, "notes": ["Those differ slightly, which adds to the error of any difference between the runs, and can by itself fail a check.", "One atom of Ni took the place of one of La in a supercell of 48 atoms that repeats every 12.0 Å, and the atoms were relaxed in the fixed cell. Each of two unlike sites was calculated.", "An element's sites are numbered in the order in which the structure lists them."], "caution": "Some of these results are doubtful; see the notes after them.", "values": {"heat_of_solution_from_its_element_eV": null, "heat_of_solution_at_saturation_eV": null, "change_of_volume_Å3_per_solute_atom": null}, "structure": {"cell": {"a": 3.782, "c": 12.036}, "sites": [["La", "2a", 0, 0, 0], ["La", "2c", "1/3", "2/3", 0.25]], "relaxed_in": "r²SCAN", "starting_structure": "a measured one from the Crystallography Open Database"}, "ground_state": {"method": "r²SCAN", "program": "dft", "energy_above_hull_meV_per_atom": 0, "magnetic_order": "none"}, "notes_on_the_results": {"notes": ["Another defect let the crystal relax to a form that is 5 meV per atom lower, so the crystal may be unstable, though in a metal so small a gain may come from the sampling of k-points.", "With the Ni on La2, a check fails. It changes the moments of atoms over 6.4 Å away by up to 0.3 μB, so the supercell has left the crystal's magnetic state. So the numbers below are only as calculated, and none counts as a value.", "Its heat of solution on La1 is −0.01 eV, counted from ferromagnetic fcc Ni (space group Fm-3m). The heat would be 0.89 eV on La2. At saturation the heat on La1 is 0.66 eV, with a chemical potential, counted from the element at 0 K, of −0.67 eV for Ni, in equilibrium with solid La₃Ni from the Materials Project. The higher the heat at saturation, the less dissolves.", "With the Ni on La1, relaxing moves the nearest atoms: 12 La by between 0.34 Å inwards and 0.06 Å outwards. The Ni ends 1.50 Å off the site, and as nearest neighbours has 4 La at 2.84 to 2.88 Å. By the cell's stress and the host's bulk modulus, each atom of Ni would swell the crystal by 24.0 Å³, or 64% of a mean atom's volume. For the fixed cell's strain, 0.02 eV has been taken off its energy there. For a large misfit, larger cells changed the heats by up to 0.2 eV in our three tests, and may change them by more. The Ni has a moment of 0.18 μB. A real solute's may fluctuate or be screened, which this calculation can't show, and its size and heat depend on it. The cell has a net moment of 0.24 μB, along the solute's. The host's largest moments, up to 0.14 μB, are on 1 La at 3.7 Å, 2 La at 5.3 Å and 12 La at 6.5 Å from the solute's site.", "No site between the atoms was calculated. Each cell was relaxed again after the Ni had been pushed 0.3 Å off its place, so that no symmetry could hold it. That lowered the cell's energy by 1.33 eV for the lone Ni on La1, and the results above are for that form. That relaxation also gained 1.07 eV for the lone Ni on La2, but a later run or check failed there, so the results above leave that out. A lower form may still have been missed. Zero-point motion and the entropy of vibrations are left out."]}, "run_times": {"this_property": ["Choice of a supercell: 3 s on 16 vCPUs (Intel Xeon).", "r²SCAN single point, 3 runs (4 atoms, 1,500 k-points): 8 to 15 s each on 4 vCPUs (AMD EPYC), summing to 37 s.", "r²SCAN relaxation in a fixed cell, 13 runs (48 atoms, 12 k-points): from 28 s (3 steps) to 51 min (spin-polarised, 19 steps) on 16 vCPUs (AMD EPYC), summing to 4.2 h.", "r²SCAN single point, 5 runs (48 atoms): from 95 s (5×5×5 k-mesh) to 16 min (5×5×5 k-mesh, spin-polarised) on 16 vCPUs (AMD EPYC), summing to 36 min.", "r²SCAN single point (48 atoms, 5×5×5 k-mesh, spin-polarised): 23 min on 32 vCPUs (AMD EPYC).", "r²SCAN single point (48 atoms, 5×5×5 k-mesh): 58 min on 16 vCPUs (AMD EPYC).", "r²SCAN single point (48 atoms, 12 k-points, spin-polarised): 61 min on 32 vCPUs (AMD EPYC).", "r²SCAN single point, with its SCF unconverged (48 atoms, 12 k-points, spin-polarised): 26 min on 16 vCPUs (AMD EPYC).", "r²SCAN single point, unfinished (48 atoms, 5×5×5 k-mesh, spin-polarised): 5.0 h on 32 vCPUs (AMD EPYC).", "Together these used 304 vCPU-hours.", "Its runs, timed or not, include those on the perfect crystal, but not any shared ones behind its elements' energies and its competing phases."]}}